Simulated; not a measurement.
{"formula": "La4TiO4Se4", "space_group": "C2/m", "property": "relaxed structure and formation energy", "method": {"name": "r²SCAN", "program": "dft", "known_error": "On compounds other than oxides and halides in our tests, it missed measured formation enthalpies by 0.06 eV per atom and volumes by 1.6% on average. Its competing phases and elements may have used any of our builds. Put on one zero, their energies agreed within 0.13 meV per atom in nine of ten, but about one magnetic run in fifty ended in another state."}, "notes": ["The hull is built from a list of measured and predicted phases of these elements, in the same method. Most of those were relaxed by a learned potential and then loosely by DFT, which in a few left the potential's cell as it was.", "In our tests the cohesive energies of 22 transition metals missed by 0.4 eV per atom on average, and a compound carries its elements' errors in proportion.", "A label such as La1 counts that element's sites, in the structure's order.", "Our list of phases has no other structure of this formula, so none was compared."], "caution": "Some of these results are doubtful; see the notes after them.", "values": {"formation_energy_eV_per_atom": -2.979, "energy_above_hull_meV_per_atom": 17, "cohesive_energy_eV_per_atom": 6.2, "band_gap_eV": 0.83, "gap_is_direct": false, "least_direct_gap_eV": 0.85, "density_g_per_cm3": 5.68, "volume_Å3_per_atom": 22.11, "magnetic_order": "none", "dimensions_of_bonding": 3, "is_polar": false, "nearest_neighbours_Å": {"Ti–O": 1.89, "La–O": 2.36, "Ti–Se": 2.68, "La–Se": 3.13}, "neighbours": {"La1": "4 O (2 at 2.38, 1 at 2.40 and 1 at 2.57 Å) and 4 Se (2 at 3.15 and 2 at 3.36 Å)", "La2": "3 O (1 at 2.36 and 2 at 2.41 Å), 5 Se (1 at 3.13, 2 at 3.20 and 2 at 3.32 Å), 2 Ti at 3.68 Å and 6 La (3 at 3.88, 2 at 3.92 and 1 at 4.00 Å) [LaO₃Se₅ square antiprism; 1 more Se at 4.03 Å]", "Ti": "2 O at 1.89 Å (180° apart) and 4 Se at 2.68 Å [TiO₂Se₄ octahedron, angles 86 to 94°]", "O1": "1 Ti at 1.89 Å and 3 La (2 at 2.41 and 1 at 2.57 Å)", "O2": "4 La (1 at 2.36, 2 at 2.38 and 1 at 2.40 Å)", "Se1": "6 La (2 at 3.15, 2 at 3.20 and 2 at 3.32 Å)", "Se2": "2 Ti at 2.68 Å (94° apart) and 3 La (1 at 3.13 and 2 at 3.36 Å)"}, "shortest_distances_of_other_pairs_Å": {"La–Ti": 3.61, "La–La": 3.8, "Ti–Ti": 3.92}, "lowest_mixture_of_other_formulas": [{"formula": "La2Ti2O7", "space_group": "P2_1", "share_of_atoms": 0.423, "formation_energy_eV_per_atom": -3.639, "structure_is_from": "the Materials Project"}, {"formula": "La2Se3", "space_group": "Pnma", "share_of_atoms": 0.385, "formation_energy_eV_per_atom": -2.348, "structure_is_by_analogy": true}, {"formula": "La2OSe2", "space_group": "P2_1/c", "share_of_atoms": 0.192, "formation_energy_eV_per_atom": -2.876, "structure_is_from": "the Materials Project"}], "energy_above_that_mixture_meV_per_atom": 17}, "structure": {"cell": {"a": 16.536, "b": 3.924, "c": 10.017, "beta": 117.81}, "sites": [["La", "4i", 0.2245, 0, 0.3222], ["La", "4i", 0.4762, 0, 0.6724], ["Ti", "2a", 0, 0, 0], ["O", "4i", 0.0497, 0, 0.2126], ["O", "4i", 0.3176, 0, 0.5914], ["Se", "4i", 0.1154, 0, 0.6292], ["Se", "4i", 0.3854, 0, 0.9823]], "relaxed_in": "r²SCAN", "before_relaxation": {"source": "a calculated one, made by putting other elements into a structure from the Materials Project or the Crystallography Open Database and relaxing it with the learned potential PET-OMat", "space_group": "C2/m", "cell": {"a": 16.535, "b": 3.934, "c": 10.099, "beta": 117.99}, "sites": [["La", "4i", 0.2241, 0, 0.3234], ["La", "4i", 0.4775, 0, 0.6752], ["Ti", "2a", 0, 0, 0], ["O", "4i", 0.0491, 0, 0.2132], ["O", "4i", 0.3177, 0, 0.5913], ["Se", "4i", 0.1148, 0, 0.6277], ["Se", "4i", 0.3834, 0, 0.9794]]}}, "notes_on_the_results": {"notes": ["A learned potential took the relaxation's first steps, and DFT finished it. Its relaxation looked for no distortion of lower symmetry, except any that an order of spins or orbitals brings. A separate calculation of its harmonic phonons, in the same method, gave an imaginary mode. That may mean that the crystal would distort at 0 K. These values are for the structure as given.", "Through its 4 O and 4 Se, La1 shares faces with 3 La and 1 Ti, edges with 5 La, and corners with 6 La and 2 Ti. Through its 3 O and 5 Se, La2 shares faces with 4 La, edges with 5 La and 2 Ti, and corners with 6 La. Through its 2 O and 4 Se, Ti shares faces with 2 La, edges with 4 La and 2 Ti, and corners with 4 La.", "The formation energy is relative to double hcp La, ω-Ti (lower in r²SCAN than its usual form), O₂ molecules and trigonal Se.", "The relaxed crystal is itself among the listed phases, one built by analogy with a form of Gd₄TiO₄Se₄.", "No moments survive from a start with parallel spins.", "The band gap is indirect, from a point near k = (1, 0.07, 0) to Γ. The least direct gap lies at Γ. Here k is in the reciprocal axes of the conventional cell.", "At its size, the gap in r²SCAN is typically 20 to 40% too narrow, by our tests, and can be under half the real one."]}, "run_times": {"relaxation_and_ground_state": ["The learned potential PET-MAD, first guess at the structure, which DFT may not use (13 atoms): 13 s on 4 vCPUs (AMD EPYC).", "r²SCAN single point, 2 runs (13 atoms): 16 s (36 k-points, spin-polarised) and 17 s (144 k-points) on 4 vCPUs.", "r²SCAN single point (13 atoms, 160 k-points): 11 s on 16 vCPUs (Intel Xeon 6975P-C).", "r²SCAN relaxation (13 atoms, 81 k-points, 6 steps): 45 s on 4 vCPUs (Intel Xeon Platinum 8488C).", "r²SCAN single point with band energies, 2 runs (13 atoms, 81 k-points): 25 s (bands at 19 k-points) and 47 s (bands at 147 k-points) on 4 vCPUs.", "Together these used 14 vCPU-minutes."]}}